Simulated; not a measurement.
{"formula": "MgGeO3", "space_group": "C2/c", "property": "point defect", "of": {"defect": "interstitial H"}, "method": {"name": "DD-RSH-CAM supercell at one k-point, with the atoms held where r²SCAN left them after a search in PBEsol, and corrected for its size", "program": "VASP 6.6.1, with our DFT code for the band gap and the permittivities, and pydefect 0.10.1 for the correction", "known_error": "This sort of defect wasn't checked systematically, but donors' levels deeper than 0.1 eV were 0.4 eV from measured ones on average, and anion vacancies' 0.2 eV."}, "notes": ["Charges from +1 to −1 were calculated, in a supercell of 80 atoms whose images lie 10.0 Å apart. There, at one mean-value k-point, away from Γ, VASP relaxed eleven defect structures with PBEsol, and then, with r²SCAN, the best at each charge that the defect held. A relaxation stops, often at its first step in the second functional, once it is predicted to gain under 4 meV more in the first or 8 meV in the second, and that gain is counted. One that runs out of steps may have up to 50 meV left. The size correction (after Kumagai and Oba) uses a static permittivity of 7.5 to 9.0 by axis.", "VASP then ran DD-RSH-CAM on four of the defect's structures and on the perfect cell, with the atoms held. Those are the states that were stable in r²SCAN or might become so, and the hybrid hasn't tested any other charge. The valence-band top is the perfect cell's highest level, moved by r²SCAN's step from its k-point to the true top, and the gap of 6.6 eV is DD-RSH-CAM's by our DFT code. DD-RSH-CAM's share of exact exchange falls from 100% at short range to 32% at long range, which is the inverse of the crystal's electronic permittivity, and is half way between at 0.3 Å.", "Only its likeliest places were calculated, so a lower one may have been missed. Only the nearest neighbours are listed, so longer bonds may be left out.", "In our tests on nine oxides of Zn, Cd or main-group metals, DD-RSH-CAM's gap was always wider than the measured one, by 0.7 eV on average. So this gap may be too wide, and levels may lie nearer one edge or both than is given.", "The remaining notes are on the crystal's structure and ground state.", "The gap in r²SCAN is typically 20 to 30% too narrow, by our tests."], "caution": "Some of these results are doubtful; see the notes after them.", "values": {"host_band_gap_eV": 6.64, "stable_charges": [1, -1], "transition_levels": [{"charges": "+1/-1", "above_valence_band_eV": 5.56, "below_conduction_band_eV": 1.07}]}, "structure": {"cell": {"a": 9.604, "b": 8.931, "c": 5.163, "beta": 100.84}, "sites": [["Mg", "4e", 0, 0.0926, 0.25], ["Mg", "4e", 0, 0.7305, 0.25], ["Ge", "8f", 0.1997, 0.4052, 0.29], ["O", "8f", 0.116, 0.0904, 0.6309], ["O", "8f", 0.1172, 0.2566, 0.1182], ["O", "8f", 0.1389, 0.4302, 0.5981]], "relaxed_in": "r²SCAN", "starting_structure": "a measured one from the Crystallography Open Database"}, "ground_state": {"method": "r²SCAN", "program": "our DFT code", "energy_above_hull_meV_per_atom": 0, "magnetic_order": "none"}, "notes_on_the_results": {"notes": ["As the Fermi level rises through the gap, the defect's charge goes from +1 to −1. (+1/−1) lies 5.56 eV above the valence-band top and 1.07 eV below the conduction-band bottom. It takes more than one electron at once (negative U), and there the charge 0 lies 0.77 eV higher.", "Counting from the valence-band top, the study from r²SCAN's energies, in HSE06's gap of 4.6 eV, has (+1/0) at 3.96 eV; (0/−1) unsettled at 4.02 eV. That puts (+1/0) 0.63 eV below HSE06's conduction-band bottom. That study's energy at a charge of 0 isn't plain r²SCAN's, whose self-interaction tends to spread a carrier. The trapped electron's energy is taken from its orbital, as calculated in the same structure without that carrier. Not all of that study's levels are settled.", "At a charge of +1, it has 1 O at 1.07 Å. At a charge of −1, it has 2 Ge at 1.60 Å.", "With self-interaction taken out, the study in r²SCAN traps an electron 0.63 eV from the conduction-band bottom, at a charge of 0. Methods can differ by half an eV or more on such a carrier, even on one structure."]}, "run_times": {"this_property": ["Our DFT code, r²SCAN DFPT permittivity and Born charges with their ground state (20 atoms, 48 k-points, further k-points of its own for the field's response): 17 s on 16 vCPUs (AMD EPYC).", "Our DFT code, RPA@r²SCAN dielectric matrix at one q-point with its ground state (20 atoms, 2 k-points, 907 empty bands, 150 eV screening cutoff): 16 s on 16 vCPUs (AMD EPYC).", "Our DFT code, DD-RSH-CAM single point (20 atoms, 30 k-points): 44 s on 16 vCPUs (AMD EPYC).", "Our DFT code, DD-RSH-CAM's screened stand-in single point with band energies (20 atoms, 30 k-points, bands at 1 k-point): 63 s on 16 vCPUs (AMD EPYC).", "Our DFT code, r²SCAN single point (20 atoms, 48 k-points): 9 s on 4 vCPUs (AMD EPYC).", "Our DFT code, HSE06 single point with band energies (20 atoms, 30 k-points, bands at 1 k-point): 48 s on 16 vCPUs (AMD EPYC).", "Our DFT code, r²SCAN single point with band energies (20 atoms, 90 k-points, bands at 4 k-points): 15 s on 4 vCPUs (AMD EPYC).", "Our DFT code, r²SCAN DFPT Γ-point phonons, permittivity and Born charges with their ground state (20 atoms, 48 k-points, further k-points of its own for the field's response): 42 s on 16 vCPUs (AMD EPYC).", "pydefect, finite-size charge corrections, 17 runs: 2 to 4 s each on 4 vCPUs, summing to 38 s.", "Its runs, timed or not, include those on the perfect crystal, and the semilocal search for the defect's structures."]}}